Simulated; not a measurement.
{"property": "core-level binding energies and their shifts (XPS)", "surface": "bare NiAl(110)", "species": "COS (carbonyl sulfide), after a reaction on the surface. It is split into CO (bonded to the surface's Ni) and S (bonded to the surface's Al and Ni). Within the adsorbate 1 S–C bond opened.", "structure_from": "r²SCAN+rVV10 in our DFT code relaxed it, after a search with a learned potential. That search was for the whole adsorbate and met this product on the way, so other products may lie lower, and the barrier to it wasn't calculated. In that functional it lies at -2.75 eV from the clean slab and the free adsorbate.", "series": ["Core levels of the products of the adsorption of COS on bare silicides and aluminides, changing the compound"], "slab": "The slab was cut from the bulk crystal, with 4 atomic layers. The lowest 2 are held at the bulk's places. Here its cell has 32 Ni, 32 Al, O, C and S in all, on 0.92 nm², which makes 1.08 of the added species per nm².", "definition": "A binding energy is the energy that takes one electron out of that atom's core shell, with the other electrons relaxed and the nuclei held, as in the main line of an X-ray photoelectron spectrum (XPS). It counts from the Fermi level. For a shift from a gas, the clean face's work function is added. A shift is this line less the other, so that a positive one is a higher binding energy. Its initial-state part is the change in the depth of the shell's Kohn–Sham level without a hole, and its final-state part is the rest, which is negative where the hole is better screened. Satellites, multiplets and vibrations are left out.", "method": "Plane-wave PAW DFT in VASP 6.6.1, in r²SCAN, RPBE and PBEsol, all on that one structure, with a cutoff of 450 eV, real-space projectors, Gaussian smearing of 0.15 eV, a Γ-centred 3×3 mesh, and the Coulomb kernel cut off across the vacuum. The PAW files are Ni, Al_GW, O, C and S_GW. Each energy is the difference of two self-consistent total energies, with and without the hole (ΔSCF). The hole is spherical and has no spin, and the rest of the core is frozen. The runs have no spin. The electron goes to the Fermi level. Our own classical correction, for a charge and its mirror image with the calculated dipole, takes out the repulsion of the hole's periodic images. Charges are Bader's, from critic2, and count the hole's own. They're only a rough guide to a shift, since a hole makes its atom's basin swell, and the border between two atoms of one element moves easily. So a species' gain of Bader electrons overstates what the hole draws from the slab, most of all where its atom is bonded to the surface. A bond here is a distance within about 0.4 Å of the sum of two covalent radii.", "scale": "The calculation gives only differences, so each functional is made to match one measured line of each element, which no shift depends on: S 2p3/2 at 170.2 eV in H2S gas (as given by Jolly, 1980); C 1s at 290.84 eV in CH4 gas (as given by Wang and Chong, 2025); O 1s at 539.9 eV in H2O gas (as given by Ozaki et al., 2016); Ni 2p3/2 at 852.8 eV from the Fermi level in NiAl (as given by Hsu et al., 1988); Al 2p3/2 at 72.7 eV from the Fermi level in aluminium (as given by Preobrajenski et al., 2021).", "known_errors": "Our lab check was on faces of metals, clean and with atoms or small molecules. r²SCAN missed 19 measured shifts of the substrate's own top atoms by 0.07 eV on average, or 20% of their mean size (RPBE by 0.06 eV and PBEsol by 0.06 eV), and by 0.1 at most, and had the right sign in 15 of the 15 of 0.2 eV or more. It missed 34 binding energies by 0.20 eV on average, or 0.05% (RPBE by 0.26 eV and PBEsol by 0.27 eV), and by 0.7 at most. In a change of those from one species or surface to another it missed by 0.29 eV, or 23% of the changes' mean size. That met our own marks. It had no case like this one, with such a species on this sort of substrate, so these values' errors may be larger. The scale of Al is set in a metallic crystal, and carries over to other materials less well. On such scales r²SCAN's binding energies of gases were off from measurements by -0.1 to +0.1 eV for Sn, -1.2 to -0.3 eV for Ti, -1.1 to -0.3 eV for Cr, +0.3 to +0.4 eV for Fe and +0.2 to +0.9 eV for Co (at most 0.3%), and no other element was tested. A distance between such a line and another element's has that error too, and shifts between like compounds should be surer. On the molecules by which we chose the PAW files, r²SCAN's shifts differed on average from those of all-electron PySCF, whose whole core relaxes, by 0.29 eV for S (6%; 6 molecules; 0.05 eV in the final-state part alone), 0.05 eV for C (1%; 10 molecules; 0.03 eV in the final-state part alone), 0.03 eV for O (2%; 8 molecules; 0.05 eV in the final-state part alone), 0.08 eV for Ni (8%; 3 molecules; 0.23 eV in the final-state part alone) and 0.15 eV for Al (6%; 6 molecules; 0.09 eV in the final-state part alone). In tests on Al, Cu or Ru, a line moved by 0.02 eV on average and 0.07 at most with the holes twice as far apart, at the same coverage (6 holes, in PBEsol); by 0.01 eV on average and 0.02 at most with a finer k-mesh (6 holes, in PBEsol); by 0.04 eV on average and 0.14 at most with a cutoff of 600 eV and exact projectors (6 holes, in r²SCAN). At the top of a tall species the holes' distance moved one by 0.11 eV. No thicker slab of a metal was tested. No shift of a surface species from a free molecule was checked against measurements, and such a one also has the error of the face's vacuum level. The lines are for this coverage, and include the field of the species in the other cells. In three PBEsol tests outside metals, a quarter of the coverage moved a line by 0.14 to 0.37 eV, or 14 to 27% of the species' change to the vacuum level. A line also depends on its structure: bonds 0.02 Å shorter moved one molecule's Hf 4f by 0.22 eV.", "substrate": {"about": "Its own lines are of a hole in a supercell of 128 atoms of the bulk crystal, at the slab's calculated lattice. The scales' crystals have lattices of their own, so even a pure metal's line can differ a little from the one that sets its scale.", "binding_energy_eV": {"Ni 2p3/2": {"r²SCAN": 852.87, "RPBE": 852.87, "PBEsol": 852.87}, "Al 2p3/2": {"r²SCAN": 72.42, "RPBE": 72.48, "PBEsol": 72.46}}, "clean_face's_work_function_eV": {"r²SCAN": 4.83, "RPBE": 4.62, "PBEsol": 4.81}, "work_function_with_the_species_in_r²SCAN_eV": 4.99}, "lines": [{"line": "S 2p3/2", "atom": "S1", "which_is": "S, bonded to 2 Ni and 2 Al of the surface", "atoms_like_it_with_itself": 1, "bond_lengths_ang": {"surface Ni": [2.25, 2.26], "surface Al": [2.4, 2.47]}, "height_over_the_clean_face's_outermost_heavy_atom_ang": 1.4, "binding_energy_eV": {"r²SCAN": 161.43, "RPBE": 161.53, "PBEsol": 161.63}, "shifts": [{"from": "free COS's S bonded to C", "eV": {"r²SCAN": -4.43, "RPBE": -4.43, "PBEsol": -4.26}, "initial-state_part_in_r²SCAN_eV": -0.3, "final-state_part_in_r²SCAN_eV": -4.13}], "in_r²SCAN": {"bader_charge_without_and_with_the_hole_e": [-1.1, -0.81], "species'_gain_of_bader_electrons_with_the_hole": 0.72, "correction_for_the_hole's_images_already_included_eV": 0.0}}, {"line": "C 1s", "atom": "C2", "which_is": "C in CO, bonded to O, and to Ni of the surface", "atoms_like_it_with_itself": 1, "bond_lengths_ang": {"O": [1.15], "surface Ni": [1.75]}, "height_over_the_clean_face's_outermost_heavy_atom_ang": 1.8, "binding_energy_eV": {"r²SCAN": 286.18, "RPBE": 286.01, "PBEsol": 286.22}, "shifts": [{"from": "free COS's C bonded to O and S", "eV": {"r²SCAN": -4.39, "RPBE": -4.41, "PBEsol": -4.2}, "initial-state_part_in_r²SCAN_eV": -0.51, "final-state_part_in_r²SCAN_eV": -3.88}], "in_r²SCAN": {"bader_charge_without_and_with_the_hole_e": [0.89, 0.2], "species'_gain_of_bader_electrons_with_the_hole": 1.1, "correction_for_the_hole's_images_already_included_eV": 0.0}}, {"line": "O 1s", "atom": "O3", "which_is": "O in CO, bonded to C", "atoms_like_it_with_itself": 1, "bond_lengths_ang": {"C": [1.15]}, "height_over_the_clean_face's_outermost_heavy_atom_ang": 2.9, "binding_energy_eV": {"r²SCAN": 532.38, "RPBE": 532.34, "PBEsol": 532.43}, "shifts": [{"from": "free COS's O bonded to C", "eV": {"r²SCAN": -3.22, "RPBE": -3.32, "PBEsol": -3.17}, "initial-state_part_in_r²SCAN_eV": 0.19, "final-state_part_in_r²SCAN_eV": -3.41}], "in_r²SCAN": {"bader_charge_without_and_with_the_hole_e": [-1.14, -0.72], "species'_gain_of_bader_electrons_with_the_hole": 0.99, "correction_for_the_hole's_images_already_included_eV": -0.02}}, {"line": "Ni 2p3/2", "atom": "Ni4", "which_is": "surface Ni bonded to 6 Al and 4 Ni, and to C of the species", "atoms_like_it_with_itself": 1, "bond_lengths_ang": {"Al": [2.48, 2.5, 2.52, 2.54, 2.54, 2.56], "Ni": [2.84, 2.88, 2.95, 2.96], "species C": [1.75]}, "height_over_the_clean_face's_outermost_heavy_atom_ang": 0.0, "binding_energy_eV": {"r²SCAN": 853.78, "RPBE": 853.72, "PBEsol": 853.7}, "shifts": [{"from": "the substrate's own line", "eV": {"r²SCAN": 0.9, "RPBE": 0.84, "PBEsol": 0.83}, "initial-state_part_in_r²SCAN_eV": 0.97, "final-state_part_in_r²SCAN_eV": -0.07}], "in_r²SCAN": {"bader_charge_without_and_with_the_hole_e": [-1.22, -0.55], "correction_for_the_hole's_images_already_included_eV": 0.0}}, {"line": "Al 2p3/2", "atom": "Al5", "which_is": "surface Al bonded to 6 Ni and 4 Al, and to S of the species", "atoms_like_it_with_itself": 2, "bond_lengths_ang": {"Ni": [2.46, 2.48, 2.56, 2.56, 2.56, 2.56], "Al": [2.88, 2.9, 2.91, 2.97], "species S": [2.47]}, "height_over_the_clean_face's_outermost_heavy_atom_ang": 0.0, "binding_energy_eV": {"r²SCAN": 72.79, "RPBE": 72.82, "PBEsol": 72.82}, "shifts": [{"from": "the substrate's own line", "eV": {"r²SCAN": 0.37, "RPBE": 0.34, "PBEsol": 0.37}, "initial-state_part_in_r²SCAN_eV": 0.53, "final-state_part_in_r²SCAN_eV": -0.16}], "in_r²SCAN": {"bader_charge_without_and_with_the_hole_e": [1.67, 0.21], "range_of_the_like_atoms'_initial-state_shifts_from_this_one_eV": [0.0, 0.07], "correction_for_the_hole's_images_already_included_eV": 0.0}}, {"line": "Ni 2p3/2", "atom": "Ni6", "which_is": "surface Ni bonded to 6 Al and 3 Ni, and to S of the species", "atoms_like_it_with_itself": 2, "bond_lengths_ang": {"Al": [2.35, 2.42, 2.42, 2.51, 2.56, 2.57], "Ni": [2.73, 2.79, 2.79], "species S": [2.25]}, "height_over_the_clean_face's_outermost_heavy_atom_ang": -0.1, "binding_energy_eV": {"r²SCAN": 852.58, "RPBE": 852.59, "PBEsol": 852.59}, "shifts": [{"from": "the substrate's own line", "eV": {"r²SCAN": -0.29, "RPBE": -0.28, "PBEsol": -0.28}, "initial-state_part_in_r²SCAN_eV": -0.31, "final-state_part_in_r²SCAN_eV": 0.02}], "in_r²SCAN": {"bader_charge_without_and_with_the_hole_e": [-1.38, -0.65], "correction_for_the_hole's_images_already_included_eV": 0.0}}], "agreement_of_the_functionals": {"shifts_whose_sign_they_agree_on": 6, "shifts_whose_sign_they_disagree_on": 0, "their_mean_span": "0.11 eV, or 5% of the shifts' mean size"}, "clean_face's_top_atoms'_binding_energies_in_r²SCAN_eV": ["Al bonded to 6 Ni and 4 Al, 0.0 Å deep: 72.25", "Ni bonded to 6 Al and 4 Ni, 0.2 Å deep: 852.50", "Al bonded to 8 Ni and 6 Al, 2.1 Å deep: 72.27", "Ni bonded to 8 Al and 6 Ni, 2.1 Å deep: 852.83"], "structure": {"about": "In Å, with z along the outward normal. The atoms with lines are numbered, and the rest of the species and the slab's nearest atoms follow.", "cell_ang": [[11.43, 0.0, 0.0], [-5.715, 8.082, 0.0], [0.0, 0.0, 20.0]], "atoms": ["S1 0.00 0.00 0.00", "C2 1.42 -3.87 0.35", "O3 1.42 -3.85 1.50", "Ni4 1.40 -3.92 -1.39", "Al5 -0.01 2.03 -1.39", "Ni6 1.61 0.06 -1.58", "Ni -1.62 0.05 -1.57", "Al 2.88 0.04 -3.55", "Al -0.05 -1.91 -1.45", "Al 2.95 -1.95 -1.49", "Al 2.90 2.10 -1.44", "Ni -1.37 4.07 -1.64", "Ni 1.40 4.06 -1.62", "Al -0.01 0.05 -3.50", "Al 2.83 -6.00 -1.49", "Al 0.00 -3.97 -3.52", "Al -0.03 -6.01 -1.46", "Ni -1.42 2.07 -3.53", "Ni 1.42 2.05 -3.52", "Al 2.85 -3.99 -3.51", "Ni 4.34 0.06 -1.64", "Ni 1.42 -1.98 -3.47", "Ni -1.46 -3.96 -1.64", "Ni 1.41 -5.97 -3.53", "Al 0.01 4.07 -3.55"]}, "run_times": ["the ground state of a slab in VASP, in PBEsol and then RPBE and then r²SCAN (67 atoms): 1,765 s on 16 vCPUs (AMD EPYC).", "a core hole of a slab in VASP, in PBEsol and then RPBE and then r²SCAN, 6 runs (67 atoms): 730 to 1,417 s each on 16 vCPUs (AMD EPYC, Intel Xeon)."]}